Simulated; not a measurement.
{"formula": "KF", "space_group": "Fm-3m", "property": "the electronic and static permittivities, Born charges and optical vibrations at Γ", "method": {"name": "the dielectric response, starting from the crystal as relaxed in HSE06", "program": "our DFT code", "run_in": "HSE06", "as_run": ["Our DFT code calculated the response to a field and the vibrations at Γ by perturbation theory in HSE06, for the relaxed crystal."], "by_quantity": ["birefringence: HSE06, of the electrons alone, at long wavelengths; in size", "refractive index: HSE06, of the electrons alone, at long wavelengths"], "in_general": "Perturbation theory gives the electronic permittivity and, except in most magnets, the Born charges. Where it can't take the ground state's functional, another stands in. Harmonic vibrations give the ions' part. Against measurements, r²SCAN's electronic permittivity was typically 5% off (HSE06's 2%), at worst 31% high or 66% low, and the top frequency 3%. Across 120 crystals, r²SCAN's static permittivity was typically 4% off below 20, and 21% above. Our DFT code gives the electrons' response and force constants. A repeat uses VASP. Our own scripts take slopes where runs give only forces or Berry phases, impose symmetry and sum rules, find the modes, and apply Gonze and Lee's formulas."}, "notes": ["Our DFT code calculated the response to a field and the vibrations at Γ by perturbation theory in HSE06, for the relaxed crystal."], "values": {"electronic_permittivity": 1.87, "static_permittivity": 6.0, "refractive_index": 1.367, "birefringence": 0, "lowest_optical_vibration_at_Γ_in_cm⁻¹": 175, "highest_vibration_at_Γ_without_the_longitudinal_shift_in_cm⁻¹": 175, "highest_vibration_at_Γ_with_the_longitudinal_shift_in_cm⁻¹": 315}, "structure": {"cell": {"a": 5.369}, "sites": [["K", "4a", 0, 0, 0], ["F", "4b", 0.5, 0.5, 0.5]], "relaxed_in": "HSE06", "starting_structure": "a measured one from the Crystallography Open Database"}, "notes_on_the_results": {"notes": ["Electronic permittivity ε∞, with the ions held: 1.87. Well below the gap and above the vibrations, the mean gives a refractive index of 1.367.", "Born charges in e, as means over directions: K +1.13, F −1.13.", "Static permittivity, with the ions free and the cell held: 6.01. The ions' part comes from the vibration at 175 cm⁻¹, whose kinetic energy is 67% F and 33% K.", "Optical vibrations at Γ, without the longitudinal shift, in cm⁻¹: 175* (×3). Those marked * are infrared-active. With the field that a long polar wave brings, the highest frequency in any direction is 315 cm⁻¹."]}, "run_times": {"this_calculation": ["Our DFT code, HSE06 DFPT Γ-point phonons with their ground state (2 atoms, 6×6×6 k-mesh): 15 s on 16 vCPUs (Intel Xeon).", "Our DFT code, HSE06 single point (2 atoms, 4×4×4 k-mesh): 1 s on 16 vCPUs (Intel Xeon).", "Our DFT code, HSE06 DFPT permittivity and Born charges with their ground state (2 atoms, 4×4×4 k-mesh): 3 s on 16 vCPUs (Intel Xeon).", "Together these used 5.1 vCPU-minutes."]}}